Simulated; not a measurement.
{"formula": "Cu2NiSnSe4", "space_group": "C2", "property": "Bader charges", "method": {"name": "r²SCAN, with Bader's analysis of the density", "program": "our DFT code", "known_error": "In our tests on over 100 crystals, our DFT code's and VASP's mean charges of an element differed by 0.01 e in the median, and by about 0.3 e at most, in perchlorates, where our DFT code's match a calculation with all the electrons."}, "notes": ["A Bader charge is not an oxidation state: in a salt it's usually smaller, and in an alloy it also counts how the atoms share the space.", "Our own script averages the atoms' charges, and gives any maximum of the density on a bond between two like atoms of a non-metal or metalloid to those atoms.", "Electrons between the atoms, as in an electride, count as an atom's unless the density has a maximum there.", "The values leave out spin–orbit coupling.", "The remaining notes are on the crystal's structure and ground state.", "Without a U, r²SCAN can turn an insulating sulfide or selenide with moments into a metal, as r²SCAN did GaV₄S₈ in our tests, though most such metals had no gap in HSE06 either.", "r²SCAN can give a metal moments that are too large, or that the real one lacks, and can choose the wrong order."], "structure": {"cell": {"a": 12.477, "b": 5.533, "c": 5.7, "beta": 115.2}, "sites": [["Cu", "4c", 0.2465, 0, 0.2379], ["Ni", "2a", 0, 0.5356, 0], ["Sn", "2b", 0, 0.0153, 0.5], ["Se", "4c", 0.1283, 0.2744, 0.9033], ["Se", "4c", 0.136, 0.7326, 0.3815]], "relaxed_in": "r²SCAN", "starting_structure": "a calculated one from the Alexandria database"}, "values": {"mean_charges_e": {"Cu": 0.43, "Ni": 0.58, "Sn": 1.18, "Se": -0.66}, "mean_basin_volumes_Å3": {"Cu": 14.9, "Ni": 14.6, "Sn": 22.0, "Se": 27.9}}, "ground_state": {"method": "r²SCAN", "program": "our DFT code", "energy_above_hull_meV_per_atom": 24, "magnetic_order": "antiferromagnetic"}, "notes_on_the_results": {"notes": ["The remaining notes are on the crystal's structure and ground state.", "The crystal's relaxation began in space group I-42m with 8 atoms in the primitive cell, and didn't keep that symmetry."]}, "run_times": {"this_property": ["Our DFT code, r²SCAN single point with Bader charges (16 atoms, 512 k-points, spin-polarised): 5.7 min on 16 vCPUs (AMD EPYC)."]}}